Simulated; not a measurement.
{"formula": "AsOF", "space_group": "P2_1", "property": "refractive index and optical absorption", "method": {"name": "r²SCAN+rVV10 by independent particles, moved to HSE06's gap, without excitons, local fields, phonons or spin–orbit coupling", "program": "dft", "known_error": "In our tests on 54 crystals with direct gaps over 1.2 eV, it missed the refractive index measured below the gap by 3% on average, while Abbe numbers were about a quarter too high, and absorption near the edge was often only half the measured."}, "notes": ["Local fields would lower the index and the absorption most for light polarised perpendicular to its chains.", "The remaining notes are on the crystal's structure and ground state.", "The gap in r²SCAN+rVV10 is typically 20 to 30% too narrow, by our tests."], "values": {"refractive_index_at_long_wavelengths": 1.73, "electronic_permittivity": 3.0, "refractive_index_at_589_nm": 1.76, "refractive_index_at_589_nm_by_polarisation": {"nearly perpendicular to the bc plane": 1.72, "at 3° from c": 1.77, "along b": 1.8}, "birefringence_at_long_wavelengths": 0.077, "birefringence_at_589_nm": 0.085, "abbe_number": 37, "onset_of_direct_absorption_at_1_per_μm_eV": 5.68, "onset_above_band_gap_eV": 0.24, "onset_of_direct_absorption_at_10_per_μm_eV": 6.02, "direct_absorption_at_589_nm_per_μm": 0, "efficiency_of_an_ideal_solar_cell_0.5_μm_thick_by_direct_absorption_percent": 0.0}, "structure": {"cell": {"a": 4.091, "b": 4.363, "c": 5.549, "beta": 104.79}, "sites": [["As", "2a", 0.165, 0, 0.2008], ["O", "2a", 0.1936, 0.6926, 0.9973], ["F", "2a", 0.1056, 0.2955, 0.6533]], "relaxed_in": "r²SCAN+rVV10", "starting_structure": "a calculated one from the Alexandria database"}, "ground_state": {"method": "r²SCAN+rVV10", "program": "dft", "energy_above_hull_meV_per_atom": 10, "magnetic_order": "none"}, "notes_on_the_results": {"notes": ["Every transition is moved up by 0.93 eV, which makes the least direct gap 5.67 eV, as in HSE06. The band gap in HSE06 is 5.43 eV, and without phonons nothing is absorbed between the two.", "The transition across r²SCAN+rVV10's least direct gap, at Γ, is allowed: its Kane energy 2|p|²/m is 1.06 eV, as a mean over polarisations.", "Some polarisation reaches 1 per μm at 5.67 eV, and at 5.99 eV all of them do, a spread of 0.32 eV. The first polarisation lies at 29° from c and the last at 4° from a, 80° apart.", "Up to 13 eV, the mean ε₂, smoothed by 0.1 eV, has 5 peaks, of which the lowest in energy and the most prominent are 4.4 at 7.2 eV, 4.2 at 8.1 eV, 3.1 at 9.1 eV and 3.1 at 11.7 eV.", "The onsets share the error of HSE06's gap. In our tests on crystals other than halides to which it gave 4 to 6 eV, HSE06 missed 14 measured band gaps by 0.4 eV on average, nearly always too narrow, and 28 edges of absorption by as much, either way.", "The remaining notes are on the crystal's structure and ground state.", "The crystal's relaxation began in space group P1 with 6 atoms in the primitive cell, and ended within 0.03 Å of the higher symmetry of space group P2_1.", "The crystal lies 10 meV per atom above another structure of this formula, one from Alexandria in space group Cc."]}, "run_times": {"this_property": ["HSE06 single point with band energies (6 atoms, 75 k-points, bands at 6 k-points): 14 s on 16 vCPUs (Intel Xeon).", "r²SCAN+rVV10 single point with independent-particle optics, 2 runs (6 atoms, 196 k-points): 29 s (1 k-point for the optics, 13 empty bands) and 3.4 min (21 empty bands, k·p interpolation between the k-points) on 4 vCPUs (AMD EPYC).", "Together these used 19 vCPU-minutes."]}}